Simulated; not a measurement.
{"formula": "Sr8MgIn2", "space_group": "Immm", "property": "magnetic moments under pressure", "method": {"name": "r²SCAN, from cells of slightly less and more volume with the shape and atoms relaxed, at 0 K", "program": "dft", "known_error": "In our tests of r²SCAN on three strongly magnetic metals, the net moment's fall with pressure was within 12% of the measured one in two of them, but three times too small in YFe₂, and in 29 crystals whose d ln m/d ln V was 1 or more, another meta-GGA found no magnetic order in half, and typically differed by a factor of two in the rest."}, "caution": "The crystal's structure or ground state is in some doubt; see the notes after the results.", "structure": {"cell": {"a": 5.764, "b": 9.74, "c": 16.409}, "sites": [["Sr", "4g", 0, 0.3226, 0], ["Sr", "4i", 0, 0, 0.1395], ["Sr", "8l", 0, 0.2103, 0.3395], ["Mg", "2b", 0, 0.5, 0.5], ["In", "4j", 0.5, 0, 0.3029]], "relaxed_in": "r²SCAN", "starting_structure": "a calculated one from the Alexandria database"}, "values": {"log_moment_slope_with_log_volume": 2.05, "hydrostatic_bulk_modulus_GPa": 17.5}, "ground_state": {"method": "r²SCAN", "program": "dft", "energy_above_hull_meV_per_atom": 72, "magnetic_order": "ferromagnetic"}, "notes_on_the_results": {"notes": ["With 2% less and more volume (steps of 0.02 in ln V), and the shape and atoms relaxed, in the same magnetic order, the pressure changes by +0.36 and −0.34 GPa, which is a bulk modulus of 17.5 GPa. Each 1% of volume changes a by 0.23%, b by 0.35% and c by 0.43%.", "The integral of the spin density's size, which is 0.12 μB per atom, changes by −4.34% when squeezed and by +3.86% when stretched, so d ln m/d ln V is 2.05. The net moment changes by +0.047 and −0.044 μB per formula unit.", "The remaining notes are on the crystal's structure and ground state.", "DFT often gives a metal weak moments that the real one lacks, so this one's may not be real."]}, "run_times": {"this_property": ["r²SCAN relaxation in a fixed cell, 8 runs (11 atoms, 225 k-points, spin-polarised): from 36 s to 1.7 min (both of those: 2 steps) on 16 vCPUs, summing to 7.9 min."]}}